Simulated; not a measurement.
{"formula": "Ba4BiSbN", "space_group": "I4mm", "property": "electric field gradients and quadrupole couplings", "method": {"name": "r²SCAN+rVV10", "program": "dft", "known_error": "In our tests on 74 crystals, none a known magnet or with a U, 83 quadrupole couplings lay typically 10% from the measured ones, but small ones can be far off, and in four salts with nearly degenerate d orbitals Fe's Mössbauer splittings were mostly 1.6 to 3 times too large."}, "notes": ["The gradients are for atoms at rest. Vzz is the tensor's principal value of largest size. A coupling is the size of eQVzz/h, for the isotope's tabulated quadrupole moment Q (Stone, IAEA, INDC(NDS)-0833, 2021, and for Bi arXiv:2503.19488). A site's number counts its element's sites in the structure's order. The gradients are calculated with harder PAW data than usual, which can change the gradients at elements other than Bi by about a tenth.", "Spin–orbit coupling is left out, which can move the gradients at and beside Bi and Sb. In our tests it moved some heavy elements' by next to nothing, and Bi's in Bi₂Se₃ by over half.", "At Ba1, Ba2, Ba3, Sb and N, a coarser mesh of k-points may change the gradient by up to a quarter, or by 0.04 × 10²¹ V/m² where it is small.", "The gradients are those of the magnetic state, whose order, uneven filling of the orbitals or slight distortion can give a site a gradient or an asymmetry that the structure's symmetry forbids. Where it makes a site's atoms differ, the largest is given. An NQR line leaves out the hyperfine field of that order, which would split it.", "The remaining notes are on the crystal's structure and ground state.", "r²SCAN+rVV10 can give a metal moments that are too large, or that the real one lacks, and can choose the wrong order."], "caution": "Some of these results are doubtful; see the notes after them.", "structure": {"cell": {"a": 5.286, "c": 18.444}, "sites": [["Ba", "2a", 0, 0, 0], ["Ba", "2a", 0, 0, 0.3375], ["Ba", "4b", 0, 0.5, 0.1659], ["Bi", "2a", 0, 0, 0.8063], ["Sb", "2a", 0, 0, 0.5296], ["N", "2a", 0, 0, 0.165]], "relaxed_in": "r²SCAN+rVV10", "starting_structure": "a calculated one from the Open Quantum Materials Database"}, "values": {"sites": {"Ba1": {"Vzz_1e21_V_per_m2": -5.73, "asymmetry": 0.0, "isotope": "137Ba", "quadrupole_coupling_size_MHz": 32.7, "highest_NQR_line_MHz": 16.4}, "Ba2": {"Vzz_1e21_V_per_m2": -4.53, "asymmetry": 0.0, "isotope": "137Ba", "quadrupole_coupling_size_MHz": 25.9, "highest_NQR_line_MHz": 12.9}, "Ba3": {"Vzz_1e21_V_per_m2": -13.6, "asymmetry": 0.49, "isotope": "137Ba", "quadrupole_coupling_size_MHz": 77.5, "highest_NQR_line_MHz": 40.3}, "Bi": {"Vzz_1e21_V_per_m2": -12.4, "asymmetry": 0.0, "Vzz_axis": "along c (towards a neighbouring Ba)", "isotope": "209Bi", "quadrupole_coupling_size_MHz": 126, "highest_NQR_line_MHz": 21.0}, "Sb": {"Vzz_1e21_V_per_m2": -4.49, "asymmetry": 0.0, "isotope": "121Sb", "quadrupole_coupling_size_MHz": 58.9, "highest_NQR_line_MHz": 17.7}, "N": {"Vzz_1e21_V_per_m2": -0.64, "asymmetry": 0.0, "isotope": "14N", "quadrupole_coupling_size_MHz": 0.314, "highest_NQR_line_MHz": 0.235}}}, "ground_state": {"method": "r²SCAN+rVV10", "program": "dft", "energy_above_hull_meV_per_atom": 89, "magnetic_order": "ferromagnetic", "kind_of_order_is_decided_in_this_method": false}, "notes_on_the_results": {"notes": ["At Bi, a coarser mesh of k-points changes the gradient by 9%.", "By Löwdin's projections, Bi's p orbital along the axis of Vzz holds 1.33 electrons, and the two across it 1.29 each on average. These counts move charge from anions to cations, so they compare only between sites with like neighbours, and to about 0.03 electron. In our tests an imbalance of under 0.2 electron followed the gradient poorly.", "The remaining notes are on the crystal's structure and ground state.", "The magnetic order is undecided, since the lowest states are too close to rank with confidence."]}, "run_times": {"this_property": ["r²SCAN+rVV10 single point with electric field gradients, 2 runs (7 atoms, spin-polarised, 800 eV cutoff): 3.2 min (800 k-points) and 3.8 min (1,728 k-points) on 16 vCPUs (Intel Xeon).", "r²SCAN+rVV10 single point (7 atoms, 392 k-points, spin-polarised): 69 s on 16 vCPUs (Intel Xeon).", "Together these used 2.2 vCPU-hours."]}}